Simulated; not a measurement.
{"formula": "HfCo2P2", "space_group": "I4/mmm", "property": "electric field gradients and quadrupole couplings", "method": {"name": "r²SCAN", "program": "dft", "known_error": "In our tests on 74 crystals, none a known magnet or with a U, 83 quadrupole couplings lay typically 10% from the measured ones, but small ones can be far off, and in four salts with nearly degenerate d orbitals Fe's Mössbauer splittings were mostly 1.6 to 3 times too large."}, "notes": ["The gradients are for atoms at rest. Vzz is the tensor's principal value of largest size. A coupling is the size of eQVzz/h, for the isotope's tabulated quadrupole moment Q (Stone, IAEA, INDC(NDS)-0833, 2021).", "Spin–orbit coupling is left out, which can move the gradients at and beside Hf. In our tests it moved some heavy elements' by next to nothing, and Bi's in Bi₂Se₃ by over half.", "The gradients are those of the magnetic state, whose order, uneven filling of the orbitals or slight distortion can give a site a gradient or an asymmetry that the structure's symmetry forbids. Where it makes a site's atoms differ, the largest is given. An NQR line leaves out the hyperfine field of that order, which would split it.", "The remaining notes are on the crystal's structure and ground state.", "r²SCAN puts the magnetic metals Cr, Fe and Co too low in energy beside many of their compounds, so one that has been made can seem unstable, most of all where that element is among its competing phases.", "r²SCAN can give a metal moments that are too large, or that the real one lacks, and can choose the wrong order."], "caution": "Some of these results are doubtful; see the notes after them.", "values": {"sites": {"Hf": {"Vzz_1e21_V_per_m2": -7.86, "asymmetry": 0.0, "isotope": "177Hf", "quadrupole_coupling_size_MHz": 640, "highest_NQR_line_MHz": 137}, "Co": {"Vzz_1e21_V_per_m2": -1.57, "asymmetry": 0.0, "Vzz_axis": "along c", "isotope": "59Co", "quadrupole_coupling_size_MHz": 15.9, "highest_NQR_line_MHz": 3.41}, "P": {"Vzz_1e21_V_per_m2": 4.26, "asymmetry": 0.0}}}, "structure": {"cell": {"a": 3.679, "c": 9.204}, "sites": [["Hf", "2a", 0, 0, 0], ["Co", "4d", 0, 0.5, 0.25], ["P", "4e", 0, 0, 0.379]], "relaxed_in": "r²SCAN", "starting_structure": "a calculated one from the Alexandria database"}, "ground_state": {"method": "r²SCAN", "program": "dft", "energy_above_hull_meV_per_atom": 61, "magnetic_order": "antiferromagnetic"}, "notes_on_the_results": {"notes": ["By Löwdin's projections, Co's d orbitals hold 8.07 electrons, and dxy + dx²−y² − (dxz + dyz)/2 − dz² is −0.07, with z along the axis of Vzz. These counts move charge from anions to cations, so they compare only between sites with like neighbours, and to about 0.03 electron. A positive imbalance makes Vzz more positive, but uneven p orbitals, which aren't counted, often outweigh it.", "At Hf and P, a coarser mesh of k-points may change the gradient by up to a quarter, or by 0.04 × 10²¹ V/m² where it is small."]}, "run_times": {"this_property": ["r²SCAN single point with electric field gradients, 2 runs (10 atoms, spin-polarised): 46 s (3,072 k-points) and 63 s (1,440 k-points) on 16 vCPUs.", "r²SCAN single point (10 atoms, 784 k-points, spin-polarised): 57 s on 16 vCPUs (Intel Xeon).", "Together these used 44 vCPU-minutes."]}}